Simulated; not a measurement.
{"formula": "Ti4Mn3Ga", "space_group": "P4/mmm", "property": "magnetic moments under pressure", "method": {"name": "r²SCAN, from cells of slightly less and more volume with the shape and atoms relaxed, at 0 K", "program": "dft", "known_error": "In our tests of r²SCAN on three strongly magnetic metals, the net moment's fall with pressure was within 12% of the measured one in two of them, but three times too small in YFe₂, and in 29 crystals whose d ln m/d ln V was 1 or more, another meta-GGA found no magnetic order in half, and typically differed by a factor of two in the rest."}, "notes": ["The remaining notes are on the crystal's structure and ground state.", "r²SCAN can give a metal moments that are too large, or that the real one lacks, and can choose the wrong order."], "caution": "The crystal's structure or ground state is in some doubt; see the notes after the results.", "values": {"log_moment_slope_with_log_volume": 3.9, "hydrostatic_bulk_modulus_GPa": 135}, "structure": {"cell": {"a": 3.045, "c": 12.17}, "sites": [["Ti", "2g", 0, 0, 0.1321], ["Ti", "2g", 0, 0, 0.3631], ["Mn", "1c", 0.5, 0.5, 0], ["Mn", "2h", 0.5, 0.5, 0.2518], ["Ga", "1d", 0.5, 0.5, 0.5]], "relaxed_in": "r²SCAN", "starting_structure": "a guess, made by putting other elements into another crystal's structure, and relaxing or resizing it with learned potentials"}, "ground_state": {"method": "r²SCAN", "program": "dft", "energy_above_hull_meV_per_atom": 7, "magnetic_order": "ferrimagnetic", "kind_of_order_is_decided_in_this_method": false}, "notes_on_the_results": {"notes": ["With 2% less and more volume (steps of 0.02 in ln V), and the shape and atoms relaxed, in the same magnetic order, the pressure changes by +2.82 and −2.58 GPa, which is a bulk modulus of 135 GPa. Each 1% of volume changes a by 0.32% and c by 0.37%.", "The integral of the spin density's size, which is 0.82 μB per atom, changes by −7.24% when squeezed and by +8.38% when stretched, so d ln m/d ln V is 3.90. The net moment changes by −0.039 and +0.027 μB per formula unit.", "The remaining notes are on the crystal's structure and ground state.", "The magnetic order is undecided, since the lowest states are too close to rank with confidence."]}, "run_times": {"this_property": ["r²SCAN relaxation in a fixed cell, 5 runs (8 atoms, 768 k-points, spin-polarised): from 17 s (2 steps) to 37 s (4 steps) on 16 vCPUs (Intel Xeon), summing to 2.0 min."]}}